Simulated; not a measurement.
{"formula": "La6Co3Ga", "space_group": "P2_1/m", "property": "orbital make-up of the electronic states", "method": {"name": "r²SCAN, with Löwdin's projections of the states", "program": "our DFT code", "known_error": "In our tests on 61 crystals, our DFT code and VASP agreed within 0.05 eV on a centre and 1 point on a share nine times in ten, but another choice of orbitals often changes a share by 10 to 60% of itself, and typically moves a centre by 0.1 eV, or by 0.3 for an early metal's d and 0.7 for a metal's p."}, "notes": ["Our DFT code projects the states on free atoms' orbitals, made orthogonal by Löwdin's method, and our own script averages over energy, so counts and shares are approximate.", "A shell's centre is the mean energy of the middle 80% of its filled states, over all its element's atoms, and its marks are the means around their 10% and 90% points. Its count includes its share of the bonds, so a formally empty shell has one too.", "Energies are from the Fermi level, and states are counted down to −12 eV, or −17 for La 5d, Ga 4s and Ga 4p. A shell may have gaps between its marks, so its centre is a mean and needn't be a level. Weight in a distant band can pull a mark far out, and the centre too.", "Densities of states are of both spins, and are converged to about 5%, except beside narrow peaks and in dips. Those at the Fermi level are averaged over about 0.1 eV, so beside a steep edge they take in its tail.", "The rest of the states lies in shells that aren't named, such as most elements' outer s, or in no orbital, as between the atoms. Most metals' empty p shells aren't projected on, so their neighbours' counts and shares take in part of that weight.", "The d shell of La is wide enough to take in part of the neighbours' states, so its weight in the filled states and at the Fermi level can be too high.", "The f shell of La is empty in the free atom, so its count is mixed in from other states, and its weight in the filled states and at the Fermi level depends much on the projection.", "The remaining notes are on the crystal's structure and ground state.", "r²SCAN puts the magnetic metals Cr, Fe and Co too low in energy beside many of their compounds, so one that has been made can seem unstable, most of all where that element is among its competing phases."], "values": {"filled_shells": {"La 5d": {"electrons_per_atom": 2.3, "centre_eV": -1.6, "lower_mark_eV": -3.0, "upper_mark_eV": -0.3}, "La 4f": {"electrons_per_atom": 0.2, "centre_eV": -1.27, "lower_mark_eV": -2.2, "upper_mark_eV": -0.3}, "Co 3d": {"electrons_per_atom": 8.0, "centre_eV": -1.49, "lower_mark_eV": -2.1, "upper_mark_eV": -1.0}, "Ga 4s": {"electrons_per_atom": 1.3, "centre_eV": -5.72, "lower_mark_eV": -6.1, "upper_mark_eV": -4.0}, "Ga 4p": {"electrons_per_atom": 2.1, "centre_eV": -1.06, "lower_mark_eV": -2.6, "upper_mark_eV": -0.2}}, "states_at_the_fermi_level_per_eV_per_atom": 0.79, "mean_states_per_eV_per_atom_in_ranges_from_the_fermi_level": {"−1.5 to 0 eV": 1.54, "−0.3 to 0 eV": 0.78, "0 to 0.3 eV": 0.78, "0 to 1.5 eV": 1.12}, "shares_at_the_fermi_level_percent": {"La 5d": 59, "Ga 4p": 11, "Co 3d": 10, "La 4f": 6, "the rest": 14}, "states_at_the_fermi_level_per_eV_per_atom_of_its_element": {"La 5d": 0.77, "La 4f": 0.076, "Co 3d": 0.26, "Ga 4s": 0.024, "Ga 4p": 0.87}}, "structure": {"cell": {"a": 11.776, "b": 3.979, "c": 12.435, "beta": 108.79}, "sites": [["La", "2e", 0.0426, 0.25, 0.401], ["La", "2e", 0.099, 0.25, 0.9335], ["La", "2e", 0.3621, 0.25, 0.5356], ["La", "2e", 0.583, 0.25, 0.9153], ["La", "2e", 0.716, 0.25, 0.2291], ["La", "2e", 0.7884, 0.25, 0.7483], ["Co", "2e", 0.0408, 0.25, 0.1649], ["Co", "2e", 0.3404, 0.25, 0.9106], ["Co", "2e", 0.8156, 0.25, 0.5071], ["Ga", "2e", 0.4472, 0.25, 0.3009]], "relaxed_in": "r²SCAN", "starting_structure": "a guess, made by putting other elements into a known structure and scaling its cell"}, "ground_state": {"method": "r²SCAN", "program": "our DFT code", "energy_above_hull_meV_per_atom": 149, "magnetic_order": "none"}, "notes_on_the_results": {"notes": ["Within 1.5 eV of the Fermi level the density of states, per eV and atom and averaged over about 0.1 eV, is highest (3.58) at −1.25 eV. It stays above half of that from −2.18 to −1.07 eV, which reaches beyond those 1.5 eV. Within 1.5 eV of the Fermi level it is lowest (0.70) at −0.70 eV."]}, "run_times": {"this_property": ["Our DFT code, r²SCAN single point with density of states (20 atoms, 108 k-points, 612-point k-mesh for the density of states): 6.7 min on 16 vCPUs (Intel Xeon)."]}}